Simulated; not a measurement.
{"formula": "Pu2NiSb4", "space_group": "P-4m2", "property": "plasma frequency and Fermi velocity", "method": {"name": "r²SCAN+rVV10", "program": "The DFT code and BoltzTraP2 26.3.1", "known_error": "In our tests on 28 metals, its plasma frequencies missed the measured ones by 13% in the median and were mostly too high, most of all in the magnets Fe and FeSn, at 1.7 and 2.6 times the measured."}, "notes": ["BoltzTraP2 interpolated the bands from 5066 irreducible k-points. The sums over the Fermi surface are at 300 K, without spin–orbit coupling, averaged over magnetic domains. The plasma frequency is Drude's, unscreened. All electrons are taken to have one mean free path λ, which isn't calculated. Correlations that make electrons heavier are left out.", "In reality an actinide's 5f bands are much changed by spin–orbit coupling and by correlation, which are left out, so these figures are only a rough guide wherever those bands reach the Fermi level.", "These are the figures of the magnetic order that is given, and can change much with that order.", "The remaining notes are on the crystal's structure and ground state.", "A partly filled 5f shell has several states in r²SCAN, and a calculation can end in one that is up to 0.1 eV per atom above the lowest, with another gap and another ranking of the magnetic orders. In our tests, r²SCAN's volumes for metals with moments on plutonium ran from 6% too small to 10% too large.", "The ground state's moments on plutonium are the spins alone, without the orbital moments that spin–orbit coupling brings. The real moments on plutonium, and their order, may be quite different, and in many such metals they vanish.", "DFT can miss strong correlation in the 5f bands of plutonium, so the real states at the Fermi level may be quite different.", "r²SCAN+rVV10 can give a metal moments that are too large, or that the real one lacks, and can choose the wrong order."], "caution": "The crystal's structure or ground state is in some doubt; see the notes after the results.", "structure": {"cell": {"a": 4.32, "c": 9.26}, "sites": [["Pu", "2g", 0, 0.5, 0.2293], ["Ni", "1a", 0, 0, 0], ["Sb", "1c", 0.5, 0.5, 0.5], ["Sb", "1d", 0, 0, 0.5], ["Sb", "2g", 0, 0.5, 0.8631]], "relaxed_in": "r²SCAN+rVV10", "starting_structure": "a guess, made by putting other elements into another crystal's structure, and relaxing or resizing it with learned potentials"}, "values": {"plasma_frequency_eV": 2.05, "rms_fermi_velocity_1e5_m_per_s": 2.72, "resistivity_times_mean_free_path_1e-16_ohm_m2": 43.8, "lowest_plasma_frequency_eV": 0.78, "highest_plasma_frequency_eV": 2.45, "resistivity_times_mean_free_path_along_best_axis_1e-16_ohm_m2": 32.5, "resistivity_times_mean_free_path_along_worst_axis_1e-16_ohm_m2": 145}, "ground_state": {"method": "r²SCAN+rVV10", "program": "dft", "energy_above_hull_meV_per_atom": 0, "magnetic_order": "antiferromagnetic"}, "notes_on_the_results": {"notes": ["The plasma frequency is 2.45 eV in the ab plane and 0.78 along c, with a root mean square of 2.05. On their own k-mesh, these sums have 0.54 states per eV and atom at the Fermi level.", "The resistivity times λ is 32.5 × 10⁻¹⁶ Ω m² in the ab plane and 145 along c, with a harmonic mean of 43.8.", "The remaining notes are on the crystal's structure and ground state.", "Spin–orbit coupling takes the ground state's density of states at the Fermi level from 0.52 to 0.72 per eV per atom. So large a change may come from a sharp peak, and is then unreliable."]}, "run_times": {"this_property": ["r²SCAN+rVV10 single point with band energies, 25 runs (14 atoms, 280 k-points, spin-polarised): from 2.2 min (bands at 50 k-points) to 18 min (bands at 460 k-points) on 16 vCPUs, summing to 3.3 h.", "BoltzTraP2, band interpolation and Boltzmann transport, 5 runs (14 atoms, 20 bands): from 4 s (50 irreducible k-points) to 26 s (1,815 irreducible k-points) on 4 vCPUs, summing to 46 s.", "BoltzTraP2, band interpolation and Boltzmann transport (14 atoms, 20 bands, 5,066 irreducible k-points): 1.9 min on 32 vCPUs (AMD EPYC).", "Together these used 54 vCPU-hours."]}}